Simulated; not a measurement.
{"formula": "Ru3Sn7", "space_group": "Im-3m", "property": "relaxed structure and ground state", "method": {"name": "vdW-DF2", "program": "VASP 6.6.1", "in_general": "The crystal is relaxed with density functional theory in VASP, a plane-wave PAW code, using vdW-DF2, a nonlocal van der Waals functional, with spin. DFT starts from a learned potential's guess (PET-MAD or PET-OMat) where that lies near the starting structure, and from the starting structure too where the guess goes far. A few collinear magnetic orders are tried wherever a moment survives, and the relaxation keeps the starting symmetry unless such an order lowers it. All this is at 0 K, for perfectly ordered crystals, without zero-point energy, spin–orbit coupling or a Hubbard U. VASP gives the energies, forces and stresses, and our own optimiser moves the atoms and the cell, with the stress corrected for the finite cutoff."}, "structure": {"cell": {"a": 9.816}, "sites": [["Ru", "12e", 0.3444, 0, 0], ["Sn", "12d", 0.25, 0, 0.5], ["Sn", "16f", 0.1601, 0.1601, 0.1601]], "relaxed_in": "vdW-DF2", "starting_structure": "a measured one from the Crystallography Open Database", "before_relaxation": {"space_group": "Im-3m", "cell": {"a": 9.353}, "sites": [["Ru", "12e", 0.3451, 0, 0], ["Sn", "12d", 0.25, 0, 0.5], ["Sn", "16f", 0.1611, 0.1611, 0.1611]]}}, "values": {"volume_Å3_per_atom": 23.64, "density_g_per_cm3": 7.97, "formation_energy_eV_per_atom": 0.027, "band_gap_eV": 0.0, "magnetic_order": "none"}, "measured": ["Measured at an unlisted temperature: a = 9.353 Å (Eriksson and Lanner, Acta Crystallographica E, 2001; COD 2200583). The relaxed volume is 15.6% larger. In the measured cell, the relaxed fractional coordinates put every atom within 0.02 Å of its measured place."], "notes_on_the_results": {"notes": ["Relaxed Ru₃Sn₇: space group Im-3m, 20 atoms in the primitive cell, 23.64 Å³ per atom, 7.97 g/cm³", "Neighbours: Ru has 8 Sn (4 at 2.87 and 4 at 2.89 Å) and 1 Ru at 3.05 Å. Sn1 has 4 Ru at 2.89 Å and 4 Sn at 3.47 Å. Sn2 has 3 Ru at 2.87 Å and 4 Sn (1 at 3.06 and 3 at 3.14 Å).", "Formation energy: 0.027 eV per atom, from hcp Ru (space group P6_3/mmc) and grey Sn (space group Fd-3m).", "Magnetism: no moments. No lower state came from starting with parallel spins.", "Band gap (vdW-DF2): none, so it is a metal. The density of states at the Fermi level, averaged over about 0.1 eV, is 0.43 per eV per atom."]}, "run_times": {"this_calculation": ["VASP, vdW-DF2 single point, 5 runs (20 atoms): from 2.1 min (4×4×4 k-mesh, light settings) to 3.9 min (5×5×5 k-mesh) on 32 vCPUs, summing to 14 min.", "The learned potential PET-OMat, finite-difference Hessian to precondition DFT's relaxation (20 atoms): 8 s on 4 vCPUs (Intel Xeon).", "VASP, vdW-DF2 relaxation (20 atoms, 3×3×3 k-mesh, 4 steps): 3.8 min on 32 vCPUs (AMD EPYC).", "VASP, vdW-DF2 single point with band energies (20 atoms, 5×5×5 k-mesh, bands at 32 k-points): 9.2 min on 32 vCPUs (AMD EPYC).", "Together these used 14 vCPU-hours."]}}